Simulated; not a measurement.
{"formula": "Na6CdCl8", "space_group": "Fm-3m", "property": "effective masses", "method": {"name": "r²SCAN without spin–orbit coupling or phonons, as the bare bands' conductivity masses, averaged over each edge's carriers at 300 K", "program": "The DFT code and BoltzTraP2 26.3.1", "known_error": "We have no test on bands as narrow as its holes', whose masses depend strongly on the functional, and whose real carriers often hop as small polarons, while in our tests the electrons' masses of 12 semiconductors were 8% off HSE06's."}, "notes": ["The distance to the next band is the least at one k-point, among the states within 0.1 eV of the edge.", "Spin–orbit coupling splits a degenerate valence top, and in our tests on nine cubic crystals made the holes' density-of-states mass 1.8 times lighter.", "The remaining notes are on the crystal's structure and ground state.", "The gap of a halide in r²SCAN is typically 25 to 35% too narrow, by our tests."], "values": {"electron_mass_mₑ": 0.53, "electron_density_of_states_mass_mₑ": 0.52, "effective_density_of_conduction_states_at_300_K_per_cm3": 9.4e+18, "conduction_bottom_at": "Γ", "distance_to_the_next_conduction_band_eV": 1.68, "hole_mass_mₑ": 3.8, "hole_density_of_states_mass_mₑ": 12, "effective_density_of_valence_states_at_300_K_per_cm3": 1e+21, "valence_top_at": "Γ", "distance_to_the_next_valence_band_eV": 0.0}, "structure": {"cell": {"a": 11.217}, "sites": [["Na", "24d", 0, 0.25, 0.25], ["Cd", "4a", 0, 0, 0], ["Cl", "8c", 0.25, 0.25, 0.25], ["Cl", "24e", 0.2361, 0, 0]], "relaxed_in": "r²SCAN", "starting_structure": "a calculated one from the Materials Project"}, "ground_state": {"method": "r²SCAN", "program": "dft", "energy_above_hull_meV_per_atom": 0, "magnetic_order": "none"}, "notes_on_the_results": {"notes": ["Two bands meet at the valence top."]}, "run_times": {"this_property": ["r²SCAN single point with band energies, 2 runs (15 atoms, 3×3×3 k-mesh): 7 s (bands at 1 k-point) and 9 s (bands at 16 k-points) on 4 vCPUs (AMD EPYC).", "r²SCAN single point with band energies, 4 runs (15 atoms, 3×3×3 k-mesh): from 8 s (bands at 88 k-points) to 23 s (bands at 320 k-points) on 16 vCPUs (AMD EPYC), summing to 52 s.", "BoltzTraP2, band interpolation and Boltzmann transport (15 atoms, 7 bands, 135 irreducible k-points): 6 s on 4 vCPUs (AMD EPYC).", "Together these used 15 vCPU-minutes."]}}